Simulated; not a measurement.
{"formula": "Mg3ZnTe4", "space_group": "P-43m", "property": "point defect", "of": {"defect": "Zn on Mg's site"}, "method": {"name": "r²SCAN+rVV10 supercell at one k-point, searched from several starting structures in PBEsol, corrected for its size, and set against HSE06's band edges", "program": "VASP 6.6.1, with our DFT code for the band edges and the permittivity, and pydefect 0.10.1 for the correction", "known_error": "This sort of defect wasn't checked systematically, but donors' levels deeper than 0.1 eV were 0.4 eV from measured ones on average, and anion vacancies' 0.6 eV; formation energies were 0.5 eV off for Schottky and Frenkel pairs, nearly all in halides, and a like calculation of neutral oxygen vacancies was 0.8 eV off."}, "notes": ["Charges from +2 to −2 were calculated, in a supercell of 48 atoms whose images lie 11.0 Å apart. There, at one k-point, VASP relaxed 13 defect structures with PBEsol, and then, with r²SCAN+rVV10, the best at each charge that the defect held. A relaxation stops, often at its first step in the second functional, once it is predicted to gain under 4 meV more in the first or 8 meV in the second, and that gain is counted. One that runs out of steps may have up to 50 meV left. The size correction (after Kumagai and Oba) uses a static permittivity of 8.0.", "An electron that might trap itself beside it wasn't sought. Only the nearest neighbours are listed, so longer bonds may be left out. HSE06 often makes so wide a gap too narrow, by a few tenths of an eV or, in the widest, by over 2 eV, so levels may lie further from one edge or both than is given, and one just inside the true gap may be missed. The edges' error also passes into the formation energies of charged states, and of those with a shallow or localised carrier.", "The remaining notes are on the crystal's structure and ground state.", "The gap in r²SCAN+rVV10 is typically 20 to 30% too narrow, by our tests.", "With spin–orbit coupling a gap in r²SCAN+rVV10 is usually too narrow, so it needn't be nearer the real one than the gap without."], "structure": {"cell": {"a": 6.351}, "sites": [["Mg", "3c", 0, 0.5, 0.5], ["Zn", "1a", 0, 0, 0], ["Te", "4e", 0.242, 0.242, 0.242]], "relaxed_in": "r²SCAN+rVV10", "starting_structure": "a calculated one from the Alexandria database"}, "values": {"host_band_gap_eV": 2.82, "stable_charges": [0], "transition_levels": [], "formation_energy_with_fermi_level_at_valence_band_top_eV": {"+2": 0.88, "0": 0.06}, "formation_energy_with_fermi_level_in_mid_gap_eV": 0.06, "growth_for_these_energies": {"favours_the_defect": "most", "chemical_potentials_from_elements_at_0_K_eV": {"Zn": 0.0, "Mg": -0.99}, "in_equilibrium_with": ["the phases into which the crystal would decompose, in its place", "solid ZnTe from the Materials Project"]}}, "ground_state": {"method": "r²SCAN+rVV10", "program": "our DFT code", "energy_above_hull_meV_per_atom": 15, "magnetic_order": "none"}, "notes_on_the_results": {"notes": ["Aligned by the mean electrostatic potential, HSE06's valence-band top lies 0.27 eV below r²SCAN+rVV10's, and its conduction-band bottom 0.15 eV above r²SCAN+rVV10's, whose gap is 2.40 eV with the supercell's settings. These values leave out spin–orbit coupling, which narrows the ground state's gap by 0.26 eV. Unless it is said below, a deep level stays put while those edges move, so its depth changes by that edge's shift.", "The defect is neutral at every Fermi level, with no level in the gap. No positive state was found to be stable in the gap (though the crossing (+2/0) lies only 0.41 eV inside the valence band).", "At a charge of 0, it has 4 Te at 2.65 Å, where Mg had 4 Te at 2.78 Å.", "These energies put the crystal 15 meV per atom above its competing phases, which is within the functional's error, so the chemical potentials are those at which those phases coexist."]}, "run_times": {"this_property": ["Our DFT code, r²SCAN single point, 2 runs (8 atoms): 4 s (32 k-points) and 30 s (256 k-points) on 4 vCPUs (Intel Xeon).", "Our DFT code, r²SCAN single point with band energies, 3 runs (8 atoms): from 7 s (32 k-points, bands at 4 k-points) to 11 s (32 k-points, bands at 19 k-points) on 4 vCPUs (Intel Xeon), summing to 25 s.", "Our DFT code, HSE06 single point (8 atoms, 32 k-points): 23 s on 16 vCPUs (Intel Xeon).", "Our DFT code, r²SCAN DFPT Γ-point phonons, permittivity and Born charges with their ground state (8 atoms, 54 k-points, 96-point k-mesh for the field's response in a reduced basis): 14 min on 4 vCPUs (Intel Xeon).", "pydefect, finite-size charge corrections, 17 runs: 2 to 3 s each on 4 vCPUs, summing to 35 s.", "Its runs, timed or not, include those on the perfect crystal, and any on an element, but not those behind its hull of competing phases."]}}